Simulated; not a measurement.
{"formula": "HfTiCoIr", "space_group": "F-43m", "property": "magnetic ground state among collinear orders", "method": {"name": "r²SCAN", "program": "dft", "known_error": "On metals of V to Ni other than oxides and halides in our tests, it told rightly whether a magnet has a net moment or is an antiferromagnet in 82 of 96, made strong magnets' net moments 14% too large on average, and gave moments to 13 of 22 that have no magnetic order. Its competing phases and elements may have used any of our builds. Put on one zero, their energies agreed within 0.13 meV per atom in nine of ten, but about one magnetic run in fifty ended in another state."}, "notes": ["The moments are spins alone, and a site's is that within a sphere whose radius is about 0.4 of its atom's shortest bond.", "The values with spin–orbit coupling rest on a further run, with no atom moved and the spins started along c. All the others leave it out.", "The polarisation is averaged over about 0.1 eV.", "Moments that are too large can reverse the polarisation's sign, as they do in iron.", "r²SCAN puts the magnetic metals Cr, Fe and Co too low in energy beside many of their compounds, so one that has been made can seem unstable, most of all where that element is among its competing phases.", "In our tests r²SCAN made most magnetic metals' net moments too large, a few by over half. A weak moment can be several times too large, and even a large one may not be real."], "caution": "Some of these results are doubtful; see the notes after them.", "structure": {"cell": {"a": 6.295}, "sites": [["Hf", "4a", 0, 0, 0], ["Ti", "4b", 0.5, 0.5, 0.5], ["Co", "4c", 0.25, 0.25, 0.25], ["Ir", "4d", 0.75, 0.75, 0.75]], "relaxed_in": "r²SCAN", "starting_structure": "a calculated one from the Alexandria database"}, "values": {"magnetic_order": "ferromagnetic", "kind_of_order_is_decided_in_this_method": true, "net_moment_μB_per_formula_unit": 1.77, "magnetisation_T": 0.33, "site_moments_μB": {"Hf": -0.05, "Ti": 0.14, "Co": 1.64, "Ir": 0.2}, "spin_polarisation_at_fermi_level_percent": 69, "with_spin_orbit": {"sizes_of_spin_moments_μB": {"Co": 1.64, "Ir": 0.19}, "net_spin_moment_μB_per_formula_unit": 1.76}, "without_it_on_the_same_k_points": {"sizes_of_spin_moments_μB": {"Co": 1.64, "Ir": 0.2}, "net_spin_moment_μB_per_formula_unit": 1.77}, "list_of_orders": [{"order": "parallel spins", "energy_meV_per_magnetic_atom": 0}, {"order": "spins opposed in half of the Co–Co pairs at 4.45 Å and all at 6.30 Å", "energy_meV_per_magnetic_atom": 15.0}, {"order": "spins opposed in 1/3 of the Co–Co pairs at 4.45 Å and 1/3 at 6.30 Å", "energy_meV_per_magnetic_atom": 25}, {"order": "spins opposed in 2/3 of the Co–Co pairs at 4.45 Å and 1/3 at 6.30 Å", "energy_meV_per_magnetic_atom": 36}]}, "ground_state": {"method": "r²SCAN", "program": "dft", "energy_above_hull_meV_per_atom": 30}, "notes_on_the_results": {"notes": ["By their coarse meshes of k-points, the list's energies can be several meV off.", "This is the lowest state found from six collinear starts. The list's distances and energies, per Co, are from rougher runs with fewer k-points, on the structure relaxed from parallel spins. With the full k-points, and relaxed only where that promised a gain, the best other state lies 16.7 meV per Co higher. The list leaves out further states, from +44 up."]}}